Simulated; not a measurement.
{"formula": "Ba2In2Se5", "space_group": "Pbca", "property": "relaxed structure and ground state", "method": {"name": "r²SCAN+rVV10", "program": "dft", "in_general": "The crystal is relaxed with density functional theory in a plane-wave PAW code, using r²SCAN+rVV10, with spin. That is r²SCAN, a meta-GGA functional, with the nonlocal rVV10 term for dispersion forces. DFT starts from a learned potential's guess (PET-MAD or PET-OMat) where that lies near the starting structure, and from the starting structure too where the guess goes far. A few collinear magnetic orders are tried wherever a moment survives, and the relaxation keeps the starting symmetry unless such an order lowers it. All this is at 0 K, for perfectly ordered crystals, without zero-point energy, spin–orbit coupling or a Hubbard U."}, "structure": {"cell": {"a": 12.254, "b": 13.684, "c": 13.19}, "sites": [["Ba", "8c", 0.0053, 0.1916, 0.0306], ["Ba", "8c", 0.2495, 0.6902, 0.7452], ["In", "8c", 0.0604, 0.5512, 0.1942], ["In", "8c", 0.2285, 0.0272, 0.465], ["Se", "8c", 0.002, 0.7268, 0.2162], ["Se", "8c", 0.0676, 0.5743, 0.8935], ["Se", "8c", 0.0888, 0.0262, 0.8758], ["Se", "8c", 0.2326, 0.0434, 0.146], ["Se", "8c", 0.2419, 0.212, 0.4879]], "relaxed_in": "r²SCAN+rVV10", "starting_structure": "a measured one from the Crystallography Open Database", "before_relaxation": {"space_group": "Pbca", "cell": {"a": 12.225, "b": 13.657, "c": 13.182}, "sites": [["Ba", "8c", 0.0049, 0.1926, 0.0299], ["Ba", "8c", 0.2496, 0.6904, 0.744], ["In", "8c", 0.0602, 0.5511, 0.1957], ["In", "8c", 0.2281, 0.0267, 0.4651], ["Se", "8c", 0.0022, 0.7264, 0.2174], ["Se", "8c", 0.0675, 0.5734, 0.8928], ["Se", "8c", 0.0906, 0.0261, 0.876], ["Se", "8c", 0.2334, 0.0431, 0.1449], ["Se", "8c", 0.2403, 0.2113, 0.4874]]}}, "values": {"volume_Å3_per_atom": 30.72, "density_g_per_cm3": 5.4, "formation_energy_eV_per_atom": -1.519, "cohesive_energy_eV_per_atom": 4.1, "band_gap_eV": 1.91, "least_direct_gap_eV": 1.91, "magnetic_order": "none"}, "measured": ["Measured at an unlisted temperature: a = 12.225 Å, b = 13.657 Å and c = 13.182 Å (Eisenmann and Hofmann, Zeitschrift für anorganische und allgemeine Chemie 580, 151, 1990; COD 1539701). The relaxed volume is 0.5% larger. In the measured cell, the relaxed fractional coordinates put every atom within 0.03 Å of its measured place."], "notes_on_the_results": {"notes": ["Relaxed Ba₂In₂Se₅: space group Pbca, 72 atoms in the primitive cell, 30.72 Å³ per atom, 5.40 g/cm³", "Neighbours: Ba1 has 8 Se at 3.22 to 3.77 Å. Ba2 has 8 Se at 3.26 to 3.88 Å [1 more Se at 4.59 Å]. In1 and In2 have 4 Se at 2.52 to 2.64 Å [InSe₄, with angles of 94 to 129°]. Se1 and Se5 have 1 In at 2.52 to 2.55 Å and 4 Ba at 3.23 to 3.47 Å. Se2 has 2 In at 2.59 and 2.60 Å (106° apart) and 2 Ba at 3.36 and 3.47 Å. Se3 has 2 In at 2.63 and 2.64 Å (114° apart) and 3 Ba (1 at 3.22, 1 at 3.43 and 1 at 3.45 Å). Se4 has 2 In at 2.62 Å (93° apart) and 3 Ba (1 at 3.46, 1 at 3.77 and 1 at 3.88 Å). The shortest In–In distance is 3.81 Å.", "Formation energy: −1.519 eV per atom, from bcc Ba (space group Im-3m), fcc In (space group Fm-3m) and trigonal Se (space group P3_121).", "Magnetism: no moments survive from a start with parallel spins.", "Band gap (r²SCAN+rVV10): 1.91 eV, direct, at Γ."]}, "run_times": {"this_calculation": ["The learned potential PET-MAD, first guess at the structure, which DFT may not use (72 atoms): 16 s on 4 vCPUs (Intel Xeon).", "r²SCAN+rVV10 single point, 2 runs (72 atoms): 2.6 min (3×3×3 k-mesh) and 4.2 min (4 k-points, spin-polarised) on 4 vCPUs (Intel Xeon 6975P-C).", "r²SCAN+rVV10 relaxation (72 atoms, 4 k-points, 6 steps): 7.7 min on 4 vCPUs (AMD EPYC 7R43).", "r²SCAN+rVV10 single point with band energies (72 atoms, 4 k-points, bands at 42 k-points): 2.0 min on 16 vCPUs (AMD EPYC).", "r²SCAN+rVV10 single point with band energies (72 atoms, 4 k-points, bands at 5 k-points): 2.6 min on 4 vCPUs (Intel Xeon 6975P-C).", "Together these used 1.7 vCPU-hours."]}}